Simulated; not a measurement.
{"formula": "HgGa2Se2", "space_group": "R-3m", "property": "quasiparticle band gap", "method": {"name": "G₀W₀ from r²SCAN, without phonons or spin–orbit coupling, but for the values that name the coupling", "program": "dft", "known_error": "In our tests on 16 semiconductors with heavy atoms, none an oxide, G₀W₀ from r²SCAN missed the measured band gap by 0.2 eV on average without spin–orbit coupling, and by 0.13 with it."}, "notes": ["For the gap with spin–orbit coupling, each band edge is moved as the coupling moves it in r²SCAN.", "The DFT code gives the quasiparticle levels, and our own scripts extrapolate them in plane waves and k-points and interpolate them onto a denser mesh of k-points.", "Coordinates of k are in the reciprocal axes of the conventional cell."], "structure": {"cell": {"a": 3.74, "c": 32.624}, "sites": [["Hg", "3a", 0, 0, 0], ["Ga", "6c", 0, 0, 0.4628], ["Se", "6c", 0, 0, 0.2396]], "relaxed_in": "r²SCAN+rVV10", "starting_structure": "a calculated one from the Alexandria database"}, "values": {"band_gap_eV": 2.23, "gap_type": "direct", "valence_top_at": "Γ", "conduction_bottom_at": "Γ", "least_direct_gap_eV": 2.23, "numerical_error_eV": 0.06, "quasiparticle_weight_at_valence_top": 0.78, "quasiparticle_weight_at_conduction_bottom": 0.8, "gap_between_the_same_states_in_r²SCAN_eV": 1.52, "gap_between_the_same_states_with_bare_exchange_eV": 6.9, "band_gap_with_spin_orbit_eV": 2.2, "gap_type_with_spin_orbit": "direct, or nearly so", "least_direct_gap_with_spin_orbit_eV": 2.2}, "ground_state": {"method": "r²SCAN+rVV10", "program": "dft", "energy_above_hull_meV_per_atom": 49, "band_gap_eV": 1.45, "band_gap_with_spin_orbit_eV": 1.36, "magnetic_order": "none"}, "notes_on_the_results": {"notes": ["G₀W₀ starts from r²SCAN without rVV10, whose gap on this structure is 1.50 eV.", "In r²SCAN+rVV10 the conduction-band bottom lies elsewhere, at the zone-boundary point k = (0, 0.5, 1). G₀W₀ puts the band there 0.06 eV above its own bottom.", "On 96 k-points, with the screening and the empty bands cut off at 100 eV, G₀W₀'s gap is an unconverged 2.23 eV. Extrapolating the mesh, from 36 and 96 points, changes that by +0.02 eV. Extrapolating the basis, by runs with harder PAW files and cutoffs of up to 260 eV on a coarser mesh, and by a remainder that is fitted to higher cutoffs in small cells, changes it by −0.01 eV. The numerical error is about ±0.06 eV, mostly from the basis.", "The remaining notes are on the crystal's structure and ground state.", "The crystal's relaxation began in space group C2/m with 5 atoms in the primitive cell, and ended within 0.03 Å of the higher symmetry of space group R-3m."]}, "run_times": {"this_property": ["G₀W₀@r²SCAN quasiparticle energies with their ground state, 4 runs (5 atoms): from 10 s (12 k-points, 338 bands, 100 eV screening cutoff) to 31 s (12 k-points, 681 bands, 165 eV screening cutoff) on 4 vCPUs (AMD EPYC), summing to 77 s.", "G₀W₀@r²SCAN quasiparticle energies with their ground state, 2 runs (5 atoms): 19 s (96 k-points, 338 bands, 100 eV screening cutoff) and 31 s (12 k-points, 1,301 bands, 260 eV screening cutoff) on 16 vCPUs (AMD EPYC).", "r²SCAN+rVV10 single point with band energies (5 atoms, 72 k-points, bands at 35 k-points): 13 s on 4 vCPUs (Intel Xeon Platinum 8259CL).", "r²SCAN single point, 2 runs (5 atoms): 7 s (72 k-points) and 13 s (300 k-points) on 4 vCPUs (AMD EPYC).", "r²SCAN single point with band energies, 2 runs (5 atoms, 72 k-points): 8 s (bands at 26 k-points) and 15 s (bands at 146 k-points) on 4 vCPUs (AMD EPYC).", "r²SCAN+SOC single point with band energies (5 atoms, 72 k-points, with a search for the band edges over many further k-points): 10 s on 4 vCPUs (AMD EPYC 9R45).", "Together these used 23 vCPU-minutes."]}}